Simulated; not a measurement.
{"series": "Permittivity and gap: perovskite ATaO₃, as a (001) film at −3% biaxial strain", "what_changes": "A", "about": "These values are gathered from the members' own records, and the series may have further members that aren't given here. A pair of members is compared in the methods that have both. The methods disagree on it if two put it in opposite orders, each by more than any stated margin, and it's otherwise too close to tell if one is within that margin. Signs are counted likewise. A percentage is null where the mean size is within the margin. Agreement between methods doesn't show that they're right.", "quantities": [{"quantity": "1000 over the static permittivity normal to the film", "methods_and_checks": ["DFT in VASP at 0 K, in small ordered cells, from structures that the learned potential PET-MAD proposed. Each functional has its own relaxations. A ferroelectric cell's permittivity is that of one frozen domain. So a dopant or strain that makes it more polar can lower it here, and yet raise it at room temperature, by bringing the Curie point nearer. No such permittivity has a check against measurements. Of the checks against measurements that bear on such cells, r²SCAN+rVV10 passed 2 and missed 3, as the members' records say. "]}, {"quantity": "1000 over the mean static permittivity", "methods_and_checks": ["DFT in VASP at 0 K, in small ordered cells, from structures that the learned potential PET-MAD proposed. Each functional has its own relaxations. A ferroelectric cell's permittivity is that of one frozen domain. So a dopant or strain that makes it more polar can lower it here, and yet raise it at room temperature, by bringing the Curie point nearer. No such permittivity has a check against measurements. Of the checks against measurements that bear on such cells, r²SCAN+rVV10 passed 2 and missed 3, as the members' records say. "]}, {"quantity": "the permittivity between fields of ±1 MV/cm normal to the film", "methods_and_checks": ["DFT in VASP at 0 K, in small ordered cells, from structures that the learned potential PET-MAD proposed. Each functional has its own relaxations. Of the checks against measurements that bear on such cells, r²SCAN+rVV10 passed none and missed 1, as the members' records say."]}, {"quantity": "the gap, in eV", "methods_and_checks": ["DFT in VASP at 0 K, in small ordered cells, from structures that the learned potential PET-MAD proposed. Each functional has its own relaxations, but for the hybrids and any G₀W₀, which are on the r²SCAN+rVV10 structures. Of the checks against measurements that bear on such cells, HSE06 passed 1 and missed none, as the members' records say."], "agreement": {"margin": 0.02, "all methods": {"on_each_pair's_order": {"agree": 1, "disagree": 0}}, "PBEsol against r²SCAN+rVV10": {"on_each_pair's_order": {"agree": 1, "disagree": 0}, "mean_difference": -0.555, "mean_absolute_difference_as_percent_of_the_mean_size": 17.7}, "LDA against r²SCAN+rVV10": {"on_each_pair's_order": {"agree": 1, "disagree": 0}, "mean_difference": -0.51, "mean_absolute_difference_as_percent_of_the_mean_size": 16.3}, "HSE06 against r²SCAN+rVV10": {"on_each_pair's_order": {"agree": 1, "disagree": 0}, "mean_difference": 0.99, "mean_absolute_difference_as_percent_of_the_mean_size": 31.6}, "dielectric-dependent hybrid against r²SCAN+rVV10": {"on_each_pair's_order": {"agree": 1, "disagree": 0}, "mean_difference": 1.28, "mean_absolute_difference_as_percent_of_the_mean_size": 41.1}}}]}